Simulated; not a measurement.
{"formula": "CsCo(SeO4)2", "space_group": "P-1", "property": "band gap", "method": {"name": "HSE06, without phonons or spin–orbit coupling", "program": "dft", "known_error": "In our tests on 44 magnetic insulators of 3d metals, HSE06 missed the measured gap, mostly an edge of absorption, by 0.7 eV on average, and was usually too wide."}, "notes": ["The least direct gap is taken within one spin.", "HSE06's band edges were sought on its k-mesh, at points where the ground state's bands lie at or near their edges, and where its own levels pointed to a narrower gap. So a place that symmetry doesn't fix is usually taken from those bands, and is only rough.", "Excitations within a partly filled d shell can absorb light far below this gap.", "Coordinates of k are in the reciprocal axes of the conventional cell.", "The remaining notes are on the crystal's structure and ground state.", "The crystal's structure is within 0.1 Å of space group P-3.", "r²SCAN+U can choose the wrong magnetic order, or give one to a crystal that really has none.", "With a U, an order of the d orbitals can distort a crystal far more than it really does."], "caution": "The crystal's structure or ground state is in some doubt; see the notes after the results.", "values": {"band_gap_eV": 2.82, "gap_type": "between opposite spins", "valence_top_at": "zone-boundary point k = (0, 0, 0.5)", "conduction_bottom_at": "zone-boundary point k = (0.5, 0.5, 0)", "least_direct_gap_eV": 2.9, "least_direct_gap_at": "near k = (0.44, 0.37, −0.29)", "sizes_of_the_largest_moments_within_atomic_spheres_μB": {"Co": 3.15, "O": 0.1}}, "structure": {"cell": {"a": 4.968, "b": 5.014, "c": 9.105, "alpha": 89.82, "beta": 89.72, "gamma": 60.32}, "sites": [["Cs", "1a", 0, 0, 0], ["Co", "1b", 0, 0, 0.5], ["Se", "2i", 0.3335, 0.3367, 0.6875], ["O", "2i", 0.0388, 0.2991, 0.6297], ["O", "2i", 0.3047, 0.6624, 0.6284], ["O", "2i", 0.3324, 0.9596, 0.3685], ["O", "2i", 0.333, 0.3371, 0.8655]], "relaxed_in": "r²SCAN+U (U = 2.3 eV on Co)", "starting_structure": "a calculated one, made by putting other elements into a structure from the Materials Project or the Crystallography Open Database and relaxing it with the learned potential PET-OMat"}, "ground_state": {"method": "r²SCAN+U", "program": "dft", "energy_above_hull_meV_per_atom": 9, "band_gap_eV": 1.51, "magnetic_order": "ferromagnetic", "kind_of_order_is_decided_in_this_method": false}, "notes_on_the_results": {"notes": ["The valence top is in the majority spin, and the conduction bottom in the other.", "The remaining notes are on the crystal's structure and ground state.", "The crystal's relaxation began in space group P-3 with 12 atoms in the primitive cell, and didn't keep that symmetry.", "Another structure of this formula, one built by analogy with a form of CsMnSe₂O₈, in space group C2/m, lies 5 meV per atom below the crystal.", "The magnetic order is undecided, since the lowest states are too close to rank with confidence."]}, "run_times": {"this_property": ["HSE06 single point with band energies (12 atoms, 32 k-points, bands at 7 k-points, spin-polarised): 32 s on 16 vCPUs (AMD EPYC)."]}}